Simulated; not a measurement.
{"formula": "NaRaScSi2O7", "space_group": "P2_1/m", "property": "refractive index and optical absorption", "method": {"name": "r²SCAN by independent particles, moved to HSE06's gap, without excitons, local fields, phonons or spin–orbit coupling", "program": "dft", "known_error": "In our tests on 54 crystals with direct gaps over 1.2 eV, it missed the refractive index measured below the gap by 3% on average, while Abbe numbers were about a quarter too high, and absorption near the edge was often only half the measured."}, "notes": ["The onsets share the error of HSE06's gap. In our tests on 19 crystals other than halides to which it gave over 6 eV, HSE06 missed the measured gap, mostly an edge of absorption, by 0.65 eV on average, and was usually too narrow.", "The remaining notes are on the crystal's structure and ground state.", "Nearly all the compounds of Ra from which the hull is built are copies of like elements' compounds, so a missing competing phase is likelier than usual.", "The gap in r²SCAN is typically 20 to 30% too narrow, by our tests."], "structure": {"cell": {"a": 6.936, "b": 5.678, "c": 8.866, "beta": 109.44}, "sites": [["Na", "2e", 0.222, 0.25, 0.0091], ["Ra", "2e", 0.2094, 0.25, 0.5395], ["Sc", "2e", 0.7991, 0.25, 0.7354], ["Si", "2e", 0.5489, 0.25, 0.3168], ["Si", "2e", 0.8604, 0.25, 0.1564], ["O", "2e", 0.6195, 0.25, 0.1549], ["O", "2e", 0.7522, 0.25, 0.476], ["O", "2e", 0.8631, 0.25, 0.9757], ["O", "4f", 0.033, 0.51, 0.7514], ["O", "4f", 0.4143, 0.0159, 0.3079]], "relaxed_in": "r²SCAN", "starting_structure": "a guess, made by putting other elements into another crystal's structure, with its cell estimated from like compounds, by learned potentials and a fit to DFT's volumes"}, "values": {"refractive_index_at_long_wavelengths": 1.72, "electronic_permittivity": 2.96, "refractive_index_at_589_nm": 1.74, "refractive_index_at_589_nm_by_polarisation": {"at 27° from a": 1.72, "at 46° from c": 1.74, "along b": 1.75}, "birefringence_at_long_wavelengths": 0.029, "birefringence_at_589_nm": 0.031, "abbe_number": 54, "onset_of_direct_absorption_at_1_per_μm_eV": 6.69, "onset_above_band_gap_eV": 0.48, "onset_of_direct_absorption_at_10_per_μm_eV": 6.93, "direct_absorption_at_589_nm_per_μm": 0, "efficiency_of_an_ideal_solar_cell_0.5_μm_thick_by_direct_absorption_percent": 0.0}, "ground_state": {"method": "r²SCAN", "program": "dft", "energy_above_hull_meV_per_atom": 1, "magnetic_order": "none"}, "notes_on_the_results": {"notes": ["Every transition is moved up by 0.99 eV, which makes the least direct gap 6.25 eV, as in HSE06. The band gap in HSE06 is 6.21 eV, and without phonons nothing is absorbed between the two.", "The transition across r²SCAN's least direct gap, at Γ, is forbidden or nearly so: its Kane energy 2|p|²/m is under 0.01 eV. The first transition at that point whose mean Kane energy is 1 eV or more lies 0.72 eV higher.", "Direct absorption that is under 1 per μm, but can still matter in a thick piece, begins at the least direct gap of 6.25 eV.", "Some polarisation reaches 1 per μm at 6.60 eV, and at 6.87 eV all of them do, a spread of 0.27 eV. The first polarisation lies along b and the last at 3° from c, 90° apart.", "Up to 13 eV, the mean ε₂, smoothed by 0.1 eV, has peaks of 2.7 at 7.3 eV, 3.2 at 10.7 eV and 2.9 at 12.1 eV."]}, "run_times": {"this_property": ["HSE06 single point with band energies (24 atoms, 18 k-points, bands at 7 k-points): 17 s on 32 vCPUs (Intel Xeon).", "r²SCAN single point with independent-particle optics, 2 runs (24 atoms, 60 k-points): 69 s (1 k-point for the optics, 65 empty bands) and 13 min (91 empty bands, k·p interpolation between the k-points) on 4 vCPUs (Intel Xeon).", "Together these used 66 vCPU-minutes."]}}